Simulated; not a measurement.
{"formula": "Ta6Mo5Mn", "space_group": "Immm", "property": "orbital make-up of the electronic states", "method": {"name": "r²SCAN, with Löwdin's projections of the states", "program": "our DFT code", "known_error": "In our tests on 61 crystals, our DFT code and VASP agreed within 0.05 eV on a centre and 1 point on a share nine times in ten, but another choice of orbitals often changes a share by 10 to 60% of itself, and typically moves a centre by 0.1 eV, or by 0.3 for an early metal's d and 0.7 for a metal's p."}, "notes": ["Our DFT code projects the states on free atoms' orbitals, made orthogonal by Löwdin's method, and our own script averages over energy, so counts and shares are approximate.", "A shell's centre is the mean energy of the middle 80% of its filled states, over all its element's atoms, and its marks are the means around their 10% and 90% points. Its count includes its share of the bonds, so a formally empty shell has one too.", "Energies are from the Fermi level, and states are counted down to −12 eV, or −17 for Ta 5d and Mo 4d. A shell may have gaps between its marks, so its centre is a mean and needn't be a level. Weight in a distant band can pull a mark far out, and the centre too.", "Densities of states are of both spins, and are converged to about 5%, except beside narrow peaks and in dips. Those at the Fermi level are averaged over about 0.1 eV, so beside a steep edge they take in its tail.", "The rest of the states lies in shells that aren't named, such as most elements' outer s, or in no orbital, as between the atoms. Most metals' empty p shells aren't projected on, so their neighbours' counts and shares take in part of that weight.", "These states are calculated without spin–orbit coupling, which would split Ta 5d.", "The remaining notes are on the crystal's structure and ground state.", "r²SCAN can give a metal moments that are too large, or that the real one lacks, and can choose the wrong order."], "structure": {"cell": {"a": 4.527, "b": 6.416, "c": 13.613}, "sites": [["Ta", "4g", 0, 0.2459, 0], ["Ta", "8l", 0, 0.252, 0.3323], ["Mo", "2b", 0, 0.5, 0.5], ["Mo", "4i", 0, 0, 0.1673], ["Mo", "4j", 0.5, 0, 0.3375], ["Mn", "2c", 0.5, 0.5, 0]], "relaxed_in": "r²SCAN", "starting_structure": "a calculated one from the Alexandria database"}, "values": {"filled_shells": {"Ta 5d": {"electrons_per_atom": 3.9, "centre_eV": -2.19, "lower_mark_eV": -4.1, "upper_mark_eV": -0.6}, "Mo 4d": {"electrons_per_atom": 5.4, "centre_eV": -2.09, "lower_mark_eV": -4.1, "upper_mark_eV": -0.6}, "Mn 3d": {"electrons_per_atom": 5.6, "centre_eV": -2.49, "lower_mark_eV": -3.9, "upper_mark_eV": -0.6}}, "states_at_the_fermi_level_per_eV_per_atom": 0.63, "mean_states_per_eV_per_atom_in_ranges_from_the_fermi_level": {"−1.5 to 0 eV": 1.18, "−0.3 to 0 eV": 0.72, "0 to 0.3 eV": 0.51, "0 to 1.5 eV": 0.51}, "shares_at_the_fermi_level_percent": {"Mo 4d": 34, "Ta 5d": 34, "Mn 3d": 15, "the rest": 17}, "states_at_the_fermi_level_per_eV_per_atom_of_its_element": {"Ta 5d": 0.43, "Mo 4d": 0.51, "Mn 3d": 1.14}}, "ground_state": {"method": "r²SCAN", "program": "our DFT code", "energy_above_hull_meV_per_atom": 25, "magnetic_order": "antiferromagnetic"}, "notes_on_the_results": {"notes": ["Within 1.5 eV of the Fermi level the density of states, per eV and atom and averaged over about 0.1 eV, is highest (1.60) at −0.85 eV. It stays above half of that from −2.43 to −0.33 eV, which reaches beyond those 1.5 eV. Within 1.5 eV of the Fermi level it is lowest (0.34) at +1.25 eV."]}, "run_times": {"this_property": ["Our DFT code, r²SCAN single point with density of states (24 atoms, 144 k-points, 1,152-point k-mesh for the density of states, spin-polarised): 4.2 min on 16 vCPUs (AMD EPYC)."]}}